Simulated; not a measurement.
{"formula": "RbInSnCl4", "space_group": "I4mm", "property": "refractive index and optical absorption", "method": {"name": "r²SCAN+rVV10 by independent particles, moved to HSE06's gap, without excitons, local fields, phonons or spin–orbit coupling", "program": "dft", "known_error": "In our tests on 54 crystals with direct gaps over 1.2 eV, it missed the refractive index measured below the gap by 3% on average, while Abbe numbers were about a quarter too high, and absorption near the edge was often only half the measured."}, "notes": ["The onsets share the error of HSE06's gap. In our tests on 31 oxides and halides of Zn, Cd, Ga, In, Ge, Sn or Sb, HSE06's gap was nearly always narrower than the measured one, by 0.55 eV on average.", "If this is a halide perovskite, its gap with the coupling is far too narrow: in our tests by 0.5 eV with germanium, and in static cubic cells by 1.1 to 2.1 with tin and 1.5 with lead.", "Coordinates of k are in the reciprocal axes of the conventional cell.", "The remaining notes are on the crystal's structure and ground state.", "The gap of a halide in r²SCAN+rVV10 is typically 25 to 35% too narrow, by our tests.", "With spin–orbit coupling a gap in r²SCAN+rVV10 is usually too narrow, so it needn't be nearer the real one than the gap without."], "caution": "Some of these results are doubtful; see the notes after them.", "values": {"refractive_index_at_long_wavelengths": 2.07, "electronic_permittivity": 4.28, "refractive_index_at_589_nm": 2.58, "refractive_index_at_589_nm_by_polarisation": {"across c": 2.82, "along c": 2.1}, "birefringence_at_long_wavelengths": 0.118, "birefringence_at_589_nm": 0.724, "abbe_number": null, "onset_of_direct_absorption_at_1_per_μm_eV": 2.06, "onset_above_band_gap_eV": 0.0, "onset_of_direct_absorption_at_10_per_μm_eV": 2.74, "direct_absorption_at_589_nm_per_μm": 8.4, "efficiency_of_an_ideal_solar_cell_0.5_μm_thick_by_direct_absorption_percent": 21.4}, "structure": {"cell": {"a": 5.479, "c": 16.028}, "sites": [["Rb", "2a", 0, 0, 0], ["In", "2a", 0, 0, 0.2797], ["Sn", "2a", 0, 0, 0.637], ["Cl", "2a", 0, 0, 0.4466], ["Cl", "2a", 0, 0, 0.8009], ["Cl", "4b", 0, 0.5, 0.1288]], "relaxed_in": "r²SCAN+rVV10", "starting_structure": "a calculated one from the Alexandria database"}, "ground_state": {"method": "r²SCAN+rVV10", "program": "dft", "energy_above_hull_meV_per_atom": 141, "magnetic_order": "none"}, "notes_on_the_results": {"notes": ["Every transition is moved up by 0.38 eV, which makes the least direct gap 2.06 eV, as in HSE06. That is also its band gap.", "The transition across r²SCAN+rVV10's least direct gap, at the zone-boundary point k = (0.5, 0.5, 0.5), is allowed: its Kane energy 2|p|²/m is 7.62 eV, as a mean over polarisations (11 across c and 0.00 along c). That is summed over the 2 transitions within about 0.03 eV of the lowest.", "Some polarisation reaches 1 per μm at 2.06 eV, and at 2.92 eV all of them do, a spread of 0.86 eV. By axis, it is first reached at 2.06 eV across c and 2.92 eV along c.", "Up to 9 eV, the mean ε₂, smoothed by 0.1 eV, has 7 peaks, of which the lowest in energy and the most prominent are 2.0 at 2.3 eV, 4.7 at 4.9 eV, 4.9 at 5.5 eV and 3.8 at 7.2 eV.", "Light of 589 nm lies above the direct gap, so the index there is the real part of a complex one, which we haven't tested and which can change fast with the wavelength. The mean index doesn't rise from 656 nm to 486, where it is 2.34 and 2.20, so it has no Abbe number.", "The mean indices, the absorption, its onsets and the efficiency are from n and k averaged over the three principal polarisations, whose permittivities are the eigenvalues of the complex tensor. The electronic permittivity is the mean of those eigenvalues in the static limit, and so needn't be the mean index squared. At 589 nm the three polarisations have indices of 2.10, 2.82 and 2.82, and coefficients 4πk/λ of under 0.01, 13 and 13 per μm. Where the polarisations differ much, a real film or powder can be far from their mean, depending on its grains' size and orientation.", "Sunlight (AM1.5G) offers 13.3 mA/cm² above the band gap of 2.06 eV, of which a film 500 nm thick on a mirror, with no reflection at its front, absorbs 13.2. With only the radiative loss of a perfect absorber with that gap, a film's efficiency would be 21.4%.", "Spin–orbit coupling, which is left out, narrows the least direct gap by 0.22 eV, and may move the onsets by as much. The absorption at 589 nm could then be much stronger."]}, "run_times": {"this_property": ["HSE06 single point with band energies (7 atoms, 75 k-points, bands at 4 k-points): 19 s on 16 vCPUs (AMD EPYC).", "r²SCAN+rVV10 single point with independent-particle optics (7 atoms, 75 k-points, 74 bands, k·p interpolation between the k-points): 24 s on 4 vCPUs (Intel Xeon).", "r²SCAN+rVV10 single point with independent-particle optics (7 atoms, 75 k-points, 1 k-point for the optics, 15 empty bands): 21 s on 4 vCPUs (Intel Xeon).", "Together these used 8.1 vCPU-minutes."]}}